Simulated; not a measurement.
{"formula": "CsGa3", "space_group": "I-4m2", "property": "lattice thermal conductivity", "of": {"temperature_K": 600}, "method": {"name": "the phonons' Boltzmann equation with three-phonon, four-phonon and isotope scattering, and wave-like tunnelling between branches, on forces from r²SCAN", "program": "The DFT code, phono3py 4.13 and FourPhonon 1.3, with our own scripts for the force constants", "known_error": "In our test of r²SCAN near 300 K on 7 crystals with such strongly damped phonons, it was typically a factor of 1.4 from the measured value, and mostly too low."}, "notes": ["The conductivity is a mean over directions, for the perfect lattice as it is at 0 K, whether or not that survives to this temperature.", "The force constants were fitted to the forces in 118 randomly displaced supercells, with Born charges found by perturbation theory with r²SCAN.", "The strongest bonds set the cubic forces' share, which says little of a loosely held atom.", "The carriers' medians are weighted by the heat that each mode carries, and that of the free path needn't be the product of the other two. These medians follow whichever modes still carry the heat, so more scattering can raise them.", "Branches are counted from the lowest at each wavevector.", "The phonons' mesh has 810 wavevectors, and a listed mode's share of the heat is that of all its equivalent wavevectors together. The modes nearest Γ also stand for the longer waves that the mesh misses, so their shares, and those of the lowest frequencies, depend on the mesh.", "Tunnelling between branches is in the conductivity, and is left out of the shares of the heat and of the medians.", "An element's sites are numbered in the order in which the structure lists them.", "Wavevectors q are in the reciprocal axes of the conventional cell."], "caution": "Some of these results are doubtful; see the notes after them.", "values": {"conductivity_W_per_m_K": 0.82, "conductivity_by_axis_W_per_m_K": {"a": 0.8, "b": 0.8, "c": 0.87}, "isotopically_pure_conductivity_W_per_m_K": 0.82, "conductivity_in_100_nm_grains_W_per_m_K": 0.69, "conductivity_by_axis_within_one_100_nm_grain_W_per_m_K": {"a": 0.68, "b": 0.68, "c": 0.7}, "frequency_below_which_heat_is_carried_in_100_nm_grains_cm-1": {"50%": 39, "90%": 88}, "percent_of_heat_by_the_lowest_three_branches_in_100_nm_grains": 71, "lattice_thermal_diffusivity_mm2_per_s": 0.52, "isochoric_heat_capacity_MJ_per_m3_K": 1.58, "heat_carriers": {"median_free_path_nm": 14, "median_speed_km_per_s": 2.0, "median_lifetime_ps": 6.3, "percent_of_heat_capacity_that_carries_half_the_heat": 0.59}, "frequency_below_which_heat_is_carried_cm-1": {"50%": 33, "90%": 79}, "percent_of_heat_by_frequency_cm-1": {"0 to 20": 22, "20 to 40": 40, "40 to 60": 18, "60 to 80": 10, "80 to 100": 4, "100 to 120": 2, "over 120": 4}, "percent_of_heat_by_branch": {"1": 24, "2": 26, "3": 25, "4": 2, "5": 4, "6": 2, "7 to 36": 17}, "modes_that_carry_the_most_heat": [{"branch": 3, "at": "q = (1/9, 0, 1/5)", "equivalent_wavevectors": 8, "frequency_cm-1": 27, "speed_km_per_s": 3.6, "lifetime_ps": 9.3, "percent_of_heat": 3.9}, {"branch": 2, "at": "q = (1/9, 0, 0)", "equivalent_wavevectors": 4, "frequency_cm-1": 14, "speed_km_per_s": 2.3, "lifetime_ps": 33, "percent_of_heat": 3.7}, {"branch": 3, "at": "q = (1/9, 0, 0)", "equivalent_wavevectors": 4, "frequency_cm-1": 22, "speed_km_per_s": 3.7, "lifetime_ps": 13, "percent_of_heat": 3.5}, {"branch": 2, "at": "q = (1/9, 0, 1/5)", "equivalent_wavevectors": 8, "frequency_cm-1": 18, "speed_km_per_s": 2.3, "lifetime_ps": 18, "percent_of_heat": 3.2}, {"branch": 1, "at": "q = (1/9, 0, 1/5)", "equivalent_wavevectors": 8, "frequency_cm-1": 15, "speed_km_per_s": 2.1, "lifetime_ps": 23, "percent_of_heat": 3.1}, {"branch": 3, "at": "q = (0, 0, 1/5)", "equivalent_wavevectors": 2, "frequency_cm-1": 17, "speed_km_per_s": 4.0, "lifetime_ps": 29, "percent_of_heat": 3.0}, {"branch": 1, "at": "q = (1/9, 0, 0)", "equivalent_wavevectors": 4, "frequency_cm-1": 10, "speed_km_per_s": 1.8, "lifetime_ps": 41, "percent_of_heat": 2.7}, {"branch": 3, "at": "q = (1/9, 1/9, 1/5)", "equivalent_wavevectors": 8, "frequency_cm-1": 33, "speed_km_per_s": 3.4, "lifetime_ps": 7.9, "percent_of_heat": 2.6}], "heat_capacity_weighted_anharmonic_linewidth_percent_of_frequency": 4.5, "cubic_forces_at_classical_thermal_displacements_percent_of_harmonic": 29, "four_phonon_percent_of_heat_carrying_phonons_scattering": 13, "tunnelling_percent_of_conductivity": 20}, "structure": {"cell": {"a": 6.396, "c": 15.265}, "sites": [["Cs", "2a", 0, 0, 0], ["Cs", "4f", 0, 0.5, 0.1274], ["Ga", "2b", 0, 0, 0.5], ["Ga", "8i", 0.2091, 0, 0.2253], ["Ga", "8i", 0.3077, 0, 0.389]], "relaxed_in": "r²SCAN", "starting_structure": "a calculated one from the Materials Project"}, "ground_state": {"method": "r²SCAN", "program": "dft", "energy_above_hull_meV_per_atom": 0, "magnetic_order": "none"}, "notes_on_the_results": {"notes": ["The conductivity would be 13% higher without four-phonon scattering, and unchanged in the relaxation-time approximation.", "Our own correction for the longest sound waves, which phono3py's mesh samples poorly, gives 11% of the conductivity.", "The grains' walls are taken to scatter every phonon. The conductivity in grains includes 0.17 W/(m K) of tunnelling, which was calculated again with the walls' scattering added to the modes' widths. The values by axis within one grain include tunnelling.", "Tunnelling isn't calculated again for the mean values without four-phonon scattering and with one isotope of each element, but is held at 0.17 W/(m K).", "By the fitted force constants, the lowest optical mode at Γ is 52 cm⁻¹, moving the atoms mostly perpendicular to c, with 86% of its kinetic energy on Cs (55% on Cs2 and 30% on Cs1) and 14% on Ga; and the lowest mode of the waves that double the cell, at q = (1/2, 1/2, 0), is 41 cm⁻¹, with 91% of its kinetic energy on Cs (66% on Cs2 and 25% on Cs1). A mode can be low because its atoms are heavy, so these shares needn't show which atom is held most loosely.", "At 600 K its phonons are strongly damped. Heat then also shifts their frequencies, which is left out, and can change the value by a third or more.", "A separate calculation of its harmonic spectrum, by frozen waves, found no imaginary mode at its own wavevectors.", "The remaining notes are on the crystal's structure and ground state.", "In r²SCAN, a gap as narrow as this crystal's is often half the real one, or less."]}, "run_times": {"this_property": ["Drawing of randomly displaced supercells: 1 s on 4 vCPUs (AMD EPYC).", "r²SCAN single point, 122 runs: from 11 s (36 atoms, 24 k-points) to 91 s (60 atoms, 48 k-points) on 16 vCPUs (AMD EPYC), summing to 52 min.", "r²SCAN DFPT permittivity and Born charges with their ground state (12 atoms, 147 k-points, 588-point k-mesh for the density and further k-points of its own for the field's response): 4.0 min on 16 vCPUs (AMD EPYC).", "phono3py and FourPhonon, phonon Boltzmann transport with three-phonon scattering and randomly sampled four-phonon processes, after a fit of force constants to given forces (12 atoms, 810 three-phonon q-points): 7.4 min on 16 vCPUs (AMD EPYC).", "Together these used 17 vCPU-hours."]}}